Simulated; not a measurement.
{"formula": "Gd2(SO4)3", "space_group": "R-3c", "property": "Mössbauer parameters", "of": {"nucleus": "155Gd"}, "method": {"name": "r²SCAN", "program": "dft", "known_error": "In our tests its isomer shifts missed 17 measured ones by 0.02 mm/s on average, of a range of 0.7."}, "notes": ["The parameters are for atoms at rest. Velocities are for the γ ray of 86.5 keV. The coupling is eQVzz, for the ground level's tabulated quadrupole moment Q of +1270 mb (Stone, IAEA, INDC(NDS)-0833, 2021).", "The isomer shift is against a source in SmPd₃, from the density at the nucleus by a straight line that is fitted to the measured shifts of 17 sites. Thirteen of those sites are in closely related silicides, and none is in an oxide. In our tests on three metals, Vzz was 0.4 to 1.6 times the measured one.", "Spin–orbit coupling is left out, which can move the gradients at and beside Gd. In our tests it moved some heavy elements' by next to nothing, and Bi's in Bi₂Se₃ by over half.", "The gradients are those of the magnetic state, whose order, uneven filling of the orbitals or slight distortion can give a site a gradient or an asymmetry that the structure's symmetry forbids.", "The remaining notes are on the crystal's structure and ground state.", "The gap in r²SCAN is typically 20 to 30% too narrow, by our tests.", "r²SCAN can choose the wrong magnetic order, or give one to a crystal that really has none."], "caution": "The crystal's structure or ground state is in some doubt; see the notes after the results.", "values": {"sites": {"Gd": {"isomer_shift_mm_per_s": 0.6, "quadrupole_coupling_mm_per_s": 1.23, "Vzz_1e21_V_per_m2": 2.8, "asymmetry": 0, "Vzz_axis": "along c"}}}, "structure": {"cell": {"a": 9.343, "c": 23.934}, "sites": [["Gd", "12c", 0, 0, 0.1425], ["S", "18e", 0.2835, 0, 0.25], ["O", "36f", 0.0257, 0.2062, 0.2003], ["O", "36f", 0.032, 0.2187, 0.9086]], "relaxed_in": "r²SCAN", "starting_structure": "a guess, made by putting other elements into another crystal's structure, and relaxing or resizing it with learned potentials"}, "ground_state": {"method": "r²SCAN", "program": "dft", "energy_above_hull_meV_per_atom": 12, "magnetic_order": "ferromagnetic", "kind_of_order_is_decided_in_this_method": false}, "notes_on_the_results": {"notes": ["No hyperfine field is given, since in our tests at Eu and Gd its contact part was 3 to 8 times the whole measured field.", "The remaining notes are on the crystal's structure and ground state.", "The crystal lies 12 meV per atom above another structure of this formula, one built by analogy with a form of Sm₂S₃O₁₂, in space group C2/c.", "The magnetic order is undecided, since the lowest states are too close to rank with confidence."]}, "run_times": {"this_property": ["r²SCAN single point with electric field gradients (34 atoms, 4×4×4 k-mesh, spin-polarised): 40 s on 16 vCPUs (Intel Xeon)."]}}